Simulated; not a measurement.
{"formula": "C4H9N7", "space_group": "P2_1/m", "property": "effective masses", "method": {"name": "r²SCAN+rVV10 without spin–orbit coupling or phonons, as the bare bands' conductivity masses, averaged over each edge's carriers at 300 K", "program": "The DFT code and BoltzTraP2 26.3.1"}, "notes": ["A carrier's mass is the harmonic mean over directions.", "The distance to the next band is the least at one k-point, among the states within 0.1 eV of the edge.", "Values are capped at 50 mₑ. A heavier mass is only rough, and the interpolation's noise can make it far too light.", "Coordinates of k are in the reciprocal axes of the conventional cell.", "The remaining notes are on the crystal's structure and ground state.", "In a crystal of molecules, the gap in r²SCAN+rVV10 was typically 35 to 45% narrower than by G₀W₀ in our tests."], "caution": "Some of these results are doubtful; see the notes after them.", "values": {"electron_mass_mₑ": 2.9, "electron_masses_by_direction_mₑ": {"at 2° from a": 1.3, "at 2° from the normal to the ab plane": 6.6, "along b": 7.2}, "electron_density_of_states_mass_mₑ": 5.4, "effective_density_of_conduction_states_at_300_K_per_cm3": 3.2e+20, "conduction_bottom_at": "zone-boundary point k = (0.5, 0.5, 0)", "distance_to_the_next_conduction_band_eV": 0.0, "hole_mass_mₑ": 10, "hole_masses_by_direction_mₑ": {"along b": 4.5, "at 2° from c": 17, "at 2° from the normal to the bc plane": "over 50"}, "hole_density_of_states_mass_mₑ": 11, "effective_density_of_valence_states_at_300_K_per_cm3": 9.6e+20, "valence_top_at": "zone-boundary point k = (0, 0, 0.5)", "distance_to_the_next_valence_band_eV": 0.0}, "structure": {"cell": {"a": 6.924, "b": 6.603, "c": 7.637, "beta": 96.13}, "sites": [["C", "2e", 0.0812, 0.25, 0.3316], ["C", "2e", 0.2179, 0.25, 0.198], ["C", "4f", 0.1098, 0.6376, 0.7041], ["H", "2e", 0.0095, 0.25, -0.0159], ["H", "2e", 0.1497, 0.25, 0.4658], ["H", "2e", 0.2492, 0.25, 0.9354], ["H", "2e", 0.4533, 0.25, 0.3816], ["H", "2e", 0.5022, 0.25, 0.1583], ["H", "4f", 0.1358, 0.56, 0.8291], ["H", "4f", 0.1598, 0.5618, 0.592], ["N", "2e", 0.1544, 0.25, 0.0287], ["N", "2e", 0.4056, 0.25, 0.2502], ["N", "2e", 0.4565, 0.25, 0.7772], ["N", "2e", 0.5453, 0.25, 0.6329], ["N", "2e", 0.5903, 0.25, 0.9131], ["N", "2e", 0.7343, 0.25, 0.6796], ["N", "2e", 0.7614, 0.25, 0.8526]], "relaxed_in": "r²SCAN+rVV10", "starting_structure": "a measured one from the Crystallography Open Database"}, "ground_state": {"method": "r²SCAN+rVV10", "program": "dft", "energy_above_hull_meV_per_atom": 237, "magnetic_order": "none"}, "notes_on_the_results": {"notes": ["Two bands meet at the conduction bottom, to within 5 meV.", "Holes, whose edge lies at the zone-boundary point k = (0, 0, 0.5): 4.49 mₑ along b, 16.7 at 2° from c and 160 at 2° from the normal to the bc plane, with a harmonic mean of 10.4. Their density-of-states mass, with all bands and valleys, is 11.4 mₑ. At the edge's own wavevector, the next band lies 0.10 eV lower. Among the states within 0.1 eV of the edge, that vertical distance falls to zero.", "HSE06 puts the valence top at zone-boundary point k = (0.5, 0, −0.5), so the holes' masses may differ from these.", "The remaining notes are on the crystal's structure and ground state.", "Its volume ends 8% smaller than in the measured structure from which it began. The calculation leaves out thermal and zero-point expansion."], "on_the_method": {"known_error": "We have no test on crystals of molecules or on bands as narrow as its holes', whose masses depend strongly on the functional, and whose real carriers often hop as small polarons."}}, "run_times": {"this_property": ["r²SCAN+rVV10 single point with band energies, 7 runs (40 atoms, 36 k-points): from 6 s (bands at 5 k-points) to 23 s (bands at 320 k-points) on 16 vCPUs (AMD EPYC), summing to 94 s.", "BoltzTraP2, band interpolation and Boltzmann transport (40 atoms, 8 bands, 566 irreducible k-points): 28 s on 4 vCPUs (AMD EPYC).", "Together these used 27 vCPU-minutes."]}}